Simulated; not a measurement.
{"formula": "AcNbO4", "space_group": "I4_1/a", "property": "band gap under pressure", "method": {"name": "r²SCAN, from cells of slightly less and more volume with the shape and atoms relaxed, at 0 K", "program": "dft", "known_error": "In our tests of r²SCAN on nine mostly stiff crystals without moments, the gap's dE/d ln V was on average 1.0 eV from the measured one and its dE/dP 7 meV per GPa, though a soft crystal's error per GPa can be many times that."}, "notes": ["The slopes leave out spin–orbit coupling, which can change them.", "The remaining notes are on the crystal's structure and ground state.", "In a wide-gap oxide of Ti, V, Nb, Ta, Mo or W, the gap in r²SCAN is typically 0 to 15% below the measured edge of absorption, by our tests."], "caution": "Some of these results are doubtful; see the notes after them.", "values": {"gap_slope_with_pressure_meV_per_GPa": null, "gap_slope_with_log_volume_eV": null, "least_direct_gap_slope_with_log_volume_eV": -1.06, "hydrostatic_bulk_modulus_GPa": 109}, "structure": {"origin_choice": 2, "cell": {"a": 5.52, "c": 12.058}, "sites": [["Ac", "4a", 0, 0.25, 0.125], ["Nb", "4b", 0, 0.25, 0.625], ["O", "16f", 0.1499, 0.0082, 0.7082]], "relaxed_in": "r²SCAN", "starting_structure": "a calculated one, made by putting other elements into a structure from the Materials Project or the Crystallography Open Database and relaxing it with the learned potential PET-OMat"}, "ground_state": {"method": "r²SCAN", "program": "dft", "energy_above_hull_meV_per_atom": 0, "band_gap_eV": 4.96, "band_gap_with_spin_orbit_eV": 4.94, "magnetic_order": "none"}, "notes_on_the_results": {"notes": ["With 2% less and more volume (steps of 0.02 in ln V), and the shape and atoms relaxed, the pressure changes by +2.25 and −2.10 GPa, which is a bulk modulus of 109 GPa. Each 1% of volume changes a by 0.26% and c by 0.48%.", "The r²SCAN gap changes by +6 meV when squeezed and by −19 meV when stretched. Those make no single slope, as the bottom of the conduction bands moves to another k-point when stretched. The squeezed side alone gives a dE/d ln V of −0.30 eV and the stretched side −0.93, and neither counts as a result.", "The least direct gap changes by +21 meV when squeezed and by −22 meV when stretched, so its dE/d ln V is −1.06 eV and its dE/dP is 9.7 meV per GPa."]}, "run_times": {"this_property": ["r²SCAN relaxation in a fixed cell, 2 runs (12 atoms, 200 k-points): 30 s (4 steps) and 1.8 min (3 steps) on 4 vCPUs (AMD EPYC).", "r²SCAN relaxation in a fixed cell, 3 runs (12 atoms, 200 k-points): from 10 s (1 step) to 22 s (3 steps) on 16 vCPUs, summing to 44 s.", "r²SCAN single point with band energies, 3 runs (12 atoms): from 17 s (75 k-points, bands at 27 k-points) to 18 s (4×4×4 k-mesh, bands at 25 k-points) on 4 vCPUs (Intel Xeon), summing to 52 s.", "Together these used 24 vCPU-minutes."]}}